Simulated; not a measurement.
{"formula": "KLiMoCl6", "space_group": "Cc", "property": "effective masses", "method": {"name": "r²SCAN+U+rVV10 without spin–orbit coupling or phonons, as the bare bands' conductivity masses, averaged over each edge's carriers at 300 K", "program": "The DFT code and BoltzTraP2 26.3.1"}, "notes": ["A carrier's mass is the harmonic mean over directions.", "The distance to the next band is the least at one k-point, among the states within 0.1 eV of the edge.", "A density-of-states mass is that of one band with both spins which would hold as many carriers.", "The moments are held in their order, which a real crystal may have lost at 300 K. Another order, even of nearly the same energy, can halve or double a heavy mass.", "Values are capped at 50 mₑ. A heavier mass is only rough, and the interpolation's noise can make it far too light.", "These masses can depend strongly on the U, and with the same U two codes differed by a quarter in one of our tests. Real carriers in such a crystal may hop as small polarons, which are left out.", "Coordinates of k are in the reciprocal axes of the conventional cell.", "The remaining notes are on the crystal's structure and ground state.", "r²SCAN+U+rVV10 can choose the wrong magnetic order, or give one to a crystal that really has none.", "With a U, an order of the d orbitals can distort a crystal far more than it really does."], "caution": "Some of these results are doubtful; see the notes after them.", "values": {"electron_mass_mₑ": 47, "electron_masses_by_direction_mₑ": {"at 7° from [101]": 25, "along b": "over 50", "at 32° from a": "over 50"}, "electron_density_of_states_mass_mₑ": 14, "effective_density_of_conduction_states_at_300_K_per_cm3": 1.3e+21, "conduction_bottom_at": "zone-boundary point k = (0.5, 0.5, −0.5)", "distance_to_the_next_conduction_band_of_its_spin_eV": 0.0, "distance_to_the_conduction_bottom_of_the_other_spin_eV": 1.18, "hole_mass_mₑ": 5.4, "hole_masses_by_direction_mₑ": {"along b": 4.6, "at 6° from [10−1]": 5.2, "at 31° from the normal to the bc plane": 7.0}, "hole_density_of_states_mass_mₑ": 4.0, "effective_density_of_valence_states_at_300_K_per_cm3": 2e+20, "valence_top_at": "zone-boundary point k = (0.5, 0.5, −0.5)", "distance_to_the_next_valence_band_of_its_spin_eV": 0.0, "distance_to_the_valence_top_of_the_other_spin_eV": 0.72}, "structure": {"cell": {"a": 6.374, "b": 11.173, "c": 13.4, "beta": 90.65}, "sites": [["K", "4a", 0, 0.0018, 0], ["Li", "4a", 0.0097, 0.3383, 0.7495], ["Mo", "4a", 0.4988, 0.1668, 0.7497], ["Cl", "4a", 0.1338, 0.4929, 0.1448], ["Cl", "4a", 0.1742, 0.1878, 0.1476], ["Cl", "4a", 0.199, 0.1827, 0.6449], ["Cl", "4a", 0.3101, 0.3176, 0.3519], ["Cl", "4a", 0.3293, 0.3151, 0.8544], ["Cl", "4a", 0.3734, 0.012, 0.8536]], "relaxed_in": "r²SCAN+U+rVV10 (U = 2.7 eV on Mo)", "starting_structure": "a calculated one from the Alexandria database"}, "ground_state": {"method": "r²SCAN+U+rVV10", "program": "dft", "energy_above_hull_meV_per_atom": 35, "magnetic_order": "ferromagnetic", "kind_of_order_is_decided_in_this_method": false}, "notes_on_the_results": {"notes": ["Electrons, whose edge lies at the zone-boundary point k = (0.5, 0.5, −0.5): 25.4 mₑ at 7° from [101], 65 along b and 120 at 32° from a, with a harmonic mean of 47.4. Their density-of-states mass, that of one band with both spins which would hold as many carriers as all their valleys do, is 14.1 mₑ. At the edge's own wavevector, the next band of its spin lies 0.07 eV higher. Among the states within 0.1 eV of the edge, that vertical distance falls to zero. The other spin's edge lies about 1.18 eV higher.", "The remaining notes are on the crystal's structure and ground state.", "The crystal's relaxation began in space group P-31c with 18 atoms in the primitive cell, and didn't keep that symmetry.", "The magnetic order is undecided, since the lowest states are too close to rank with confidence.", "The gap depends on the order: in r²SCAN+U+rVV10 and on the same k-points, another state, with opposed spins and no net moment, has a gap that is 0.06 eV wider.", "The gap in r²SCAN+U+rVV10 may be too narrow, but a U on Mo or W can also open a gap in a crystal that is really a metal."], "on_the_method": {"known_error": "We have no test on magnets or on bands as narrow as its electrons' and holes', whose masses depend strongly on the functional and the U, and whose real carriers often hop as small polarons."}}, "run_times": {"this_property": ["r²SCAN+U+rVV10 single point with band energies, 5 runs (18 atoms, 80 k-points, spin-polarised): from 19 s (bands at 39 k-points) to 2.8 min (bands at 229 k-points) on 16 vCPUs, summing to 7.4 min.", "BoltzTraP2, band interpolation and Boltzmann transport (18 atoms, 6 bands, 324 irreducible k-points): 3 s on 4 vCPUs (AMD EPYC).", "Together these used 2.0 vCPU-hours."]}}